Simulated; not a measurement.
{"formula": "BiCuIrO5", "space_group": "Cc", "property": "electronic permittivity and Born charges", "method": {"name": "HSE06 perturbation theory, with the ions held, on the structure from r²SCAN, in its magnetic order", "program": "dft", "known_error": "In our tests of HSE06 on 15 magnetic insulators, beside four in which it gave no value or didn't finish, the electronic permittivity was typically 6% from the measured one, and no crystal's mean error was much over 10%, except in two compounds of Eu, whose values were 20 and 51% too high, but no tested crystal had a moment on a 4d or 5d metal."}, "notes": ["HSE06, or a U, can also open a gap in a crystal that is really a metal, and an insulator's response then doesn't apply to it.", "The indices and the reflectance, at normal incidence, hold well below the gap and above the vibrations, and the polarisability is by Clausius and Mossotti's relation. A single permittivity is a mean over directions, and the single index and the reflectance follow from the mean electronic permittivity. The principal indices are listed lowest first, and the birefringence is their spread.", "Tensors have x along a and y in the plane of a and b, and a Born tensor is that of the atom at its site's listed position, with a row for each direction of the field. An element's sites are numbered in the structure's order.", "The structure's stability wasn't tested in HSE06.", "The remaining notes are on the crystal's structure and ground state.", "r²SCAN binds monovalent Cu in oxides too weakly against divalent Cu and the metal, by about 0.1 eV for each Cu atom in our test against measurement. So it makes Cu₂O unstable against CuO and Cu, though the real one is stable.", "Without a U, r²SCAN can turn an insulating oxide or halide with moments into a metal.", "The magnetic orders were compared without spin–orbit coupling, which is strong on Ir, and can change which is lowest.", "r²SCAN can give a metal moments that are too large, or that the real one lacks, and can choose the wrong order."], "caution": "Some of these results are doubtful; see the notes after them.", "values": {"electronic_permittivity": 11.9, "refractive_index": 3.46, "principal_refractive_indices": [2.575, 3.029, 4.474], "birefringence": 1.9, "reflectance_below_the_gap": 0.304, "electronic_polarisability_Å3_per_formula_unit": 19.7, "electronic_permittivity_tensor": [[16.7, 0, -5.78], [0, 9.18, 0], [-5.78, 0, 9.94]], "born_charges_e": [{"site": "Bi", "mean": 4.9, "tensor": [[4.28, 0, -1.93], [-0.34, 5.64, -0.08], [-1.38, -0.4, 4.76]]}, {"site": "Cu", "mean": 3.15, "tensor": [[4.13, -0.04, -0.59], [0.03, 2.7, 0.11], [-0.53, 0.12, 2.62]]}, {"site": "Ir", "mean": 6.43, "tensor": [[9.64, 2.5, -1.92], [1.24, 4.05, 0.59], [-2.87, 0.83, 5.59]]}, {"site": "O1", "mean": -2.22, "tensor": [[-1.51, -0.16, -1.56], [0, -1.92, 0.11], [-1.34, -0.22, -3.23]]}, {"site": "O2", "mean": -3.26, "tensor": [[-5.01, 0.08, 2.55], [0.5, -2.26, -0.12], [2.53, -0.15, -2.5]]}, {"site": "O3", "mean": -2.66, "tensor": [[-2.49, 0.15, 0.57], [0.23, -2.89, -0.03], [0.34, -0.23, -2.61]]}, {"site": "O4", "mean": -3.08, "tensor": [[-3.74, -0.56, 0.71], [0.31, -3.04, 0.06], [1.02, 0.32, -2.47]]}, {"site": "O5", "mean": -3.25, "tensor": [[-5.3, 0.2, 2.17], [0.09, -2.28, 0.12], [2.24, -0.02, -2.17]]}]}, "structure": {"cell": {"a": 7.224, "b": 9.226, "c": 7.245, "beta": 119.46}, "sites": [["Bi", "4a", 0, 0.0715, 0], ["Cu", "4a", 0.0062, 0.4387, 0.9914], ["Ir", "4a", 0.2548, 0.2453, 0.7392], ["O", "4a", 0.0053, 0.1758, 0.4923], ["O", "4a", 0.0968, 0.2855, 0.876], ["O", "4a", 0.2422, 0.0368, 0.823], ["O", "4a", 0.2618, 0.4479, 0.6418], ["O", "4a", 0.445, 0.2053, 0.6372]], "relaxed_in": "r²SCAN", "starting_structure": "a calculated one from the Alexandria database"}, "ground_state": {"method": "r²SCAN", "program": "dft", "energy_above_hull_meV_per_atom": 98, "magnetic_order": "antiferromagnetic", "kind_of_order_is_decided_in_this_method": false}, "notes_on_the_results": {"notes": ["The crystal has no gap in r²SCAN, and a separate run found one of 0.87 eV in HSE06. Spin–orbit coupling, which is left out, may narrow or close this gap. In our tests on 266 insulators with bismuth, it took 0.45 eV off the gap in the median, and up to 1.7.", "Where the gap without exact exchange is narrow or closed, as it is here, HSE06's electronic permittivity can be far off. In our test on PbS, as HSE06 relaxed it, it was 24% too low.", "The remaining notes are on the crystal's structure and ground state.", "The crystal's relaxation began in space group C2/c with 16 atoms in the primitive cell, and didn't keep that symmetry.", "Started from a learned potential's guess instead, DFT relaxes the crystal into another form, with space group P-1 and 12.16 Å³ per atom, which is 41 meV per atom lower, and which the energy above the hull doesn't count."]}, "run_times": {"this_property": ["HSE06 single point (32 atoms, 3×3×3 k-mesh, spin-polarised): 3.9 min on 16 vCPUs (Intel Xeon).", "HSE06 DFPT permittivity and Born charges with their ground state (32 atoms, 3×3×3 k-mesh, further k-points of its own for the field's response, spin-polarised): 42 min on 32 vCPUs (Intel Xeon).", "Together these used 23 vCPU-hours."]}}